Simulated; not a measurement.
{"formula": "TaO2", "space_group": "I4_1/a", "property": "spin–orbit splittings at the band edges", "method": {"name": "r²SCAN with spin–orbit coupling", "program": "dft", "known_error": "In our tests on 11 semiconductors with no atom heavier than tellurium, r²SCAN's split-off energies were typically 5% under the measured ones (in Carrier and Wei, arXiv:cond-mat/0403409), while its gaps are usually too narrow, and its spin splittings have had only one test against measurement (Sakano et al., arXiv:1205.3005)."}, "notes": ["The bands, and so the gap, were made self-consistent with spin–orbit coupling, with no atom moved.", "The crystal has an inversion, which with time reversal keeps every level twofold, so no band's spins are split.", "Coordinates of k are in the reciprocal axes of the conventional cell."], "structure": {"origin_choice": 2, "cell": {"a": 13.748, "c": 5.946}, "sites": [["Ta", "16f", 0.1152, 0.1244, 0.4745], ["Ta", "16f", 0.1252, 0.3834, 0.2236], ["O", "16f", 0.0121, 0.3742, 0.9901], ["O", "16f", 0.0263, 0.3756, 0.503], ["O", "16f", 0.1249, 0.0246, 0.7488], ["O", "16f", 0.125, 0.012, 0.2574]], "relaxed_in": "r²SCAN", "starting_structure": "a calculated one from the Open Quantum Materials Database"}, "values": {"r²SCAN_gap_without_the_coupling_eV": 0.69, "r²SCAN_gap_with_the_coupling_eV": 0.67, "valence_top_at": "near k = (0.04, 0, 0.54)", "conduction_bottom_at": "near k = (0.58, 0.08, 0)", "valence_spin_splitting_meV": 0, "valence_spin_splitting_coefficient_α_eV_Å": 0, "conduction_spin_splitting_meV": 0, "conduction_spin_splitting_coefficient_α_eV_Å": 0}, "measured": ["Measured on TaO2 (P42/mnm): band gap 0.3 eV (film, spectroscopic ellipsometry)."], "ground_state": {"method": "r²SCAN", "program": "dft", "energy_above_hull_meV_per_atom": 44, "magnetic_order": "none"}, "notes_on_the_results": {"notes": ["Without the coupling, neither edge is a threefold level that lies clear of the other bands, so no split-off energy is given.", "The remaining notes are on the crystal's structure and ground state.", "At its size, the gap in r²SCAN is typically 20 to 40% too narrow, by our tests, and can be under half the real one."]}, "run_times": {"this_property": ["r²SCAN+SOC single point with band energies (48 atoms, 24 k-points, with a search for the band edges over many further k-points): 45 s on 16 vCPUs (AMD EPYC)."]}}